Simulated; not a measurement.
{"formula": "Mn3Zn7", "space_group": "C2/m", "property": "Bader charges", "method": {"name": "r²SCAN, with Bader's analysis of the density", "program": "our DFT code", "known_error": "In our tests on over 100 crystals, our DFT code's and VASP's mean charges of an element differed by 0.01 e in the median, and by about 0.3 e at most, in perchlorates, where our DFT code's match a calculation with all the electrons."}, "notes": ["Sites are numbered by element in the order of the structure's list, and are given only where an element's atoms differ by 0.05 e or more.", "A Bader charge is not an oxidation state: in a salt it's usually smaller, and in an alloy it also counts how the atoms share the space.", "Our own script averages the atoms' charges, and gives any maximum of the density on a bond between two like atoms of a non-metal or metalloid to those atoms.", "Electrons between the atoms, as in an electride, count as an atom's unless the density has a maximum there.", "The remaining notes are on the crystal's structure and ground state.", "r²SCAN can give a metal moments that are too large, or that the real one lacks, and can choose the wrong order."], "caution": "The crystal's structure or ground state is in some doubt; see the notes after the results.", "structure": {"cell": {"a": 13.787, "b": 3.934, "c": 5.352, "beta": 105.56}, "sites": [["Mn", "2a", 0, 0, 0], ["Mn", "4i", 0.199, 0, 0.609], ["Zn", "2c", 0, 0, 0.5], ["Zn", "4i", 0.1989, 0, 0.1105], ["Zn", "4i", 0.3969, 0, 0.1853], ["Zn", "4i", 0.4008, 0, 0.6887]], "relaxed_in": "r²SCAN", "starting_structure": "a calculated one from the Alexandria database"}, "values": {"mean_charges_e": {"Mn": 0.42, "Zn": -0.18}, "charges_of_unlike_sites_e": {"Zn1": -0.18, "Zn2": -0.24, "Zn3": -0.11, "Zn4": -0.19}, "mean_basin_volumes_Å3": {"Mn": 13.0, "Zn": 14.4}}, "ground_state": {"method": "r²SCAN", "program": "our DFT code", "energy_above_hull_meV_per_atom": 19, "magnetic_order": "ferromagnetic", "kind_of_order_is_decided_in_this_method": false}, "notes_on_the_results": {"notes": ["The remaining notes are on the crystal's structure and ground state.", "The magnetic order is undecided, since the lowest states are too close to rank with confidence."]}, "run_times": {"this_property": ["Our DFT code, r²SCAN single point with Bader charges (10 atoms, 960 k-points, spin-polarised): 80 s on 16 vCPUs (AMD EPYC)."]}}